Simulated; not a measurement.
{"material": "amorphous SiO₂/largely crystalline HfO₂ with an oxide layer of 75% Ce and 25% Gd", "family": "dipole layers between amorphous silica and largely crystalline hafnia", "design": {"dopant": "Ce", "codopant": "Gd", "share": 25}, "added_cations_1e14_per_cm2": {"Ce": 5.44, "Gd": 1.81}, "method": "Learned potentials made this structure. NEP89 quenched the two films, and PET-MAD relaxed them, and then, with every mass set to 25 u, melted the middle of the stack at 5000 K, held it at 3200 K for 4.5 ps, cooled it to 1400 K in 9 ps and then to 100 K, and relaxed it. r²SCAN in VASP at 420 eV (PAW, Γ point, dipole correction) then relaxed it for up to 12 steps, towards 0.12 eV/Å. Atoms tagged 0 stayed where the potentials put them, and those tagged 2 moved as one body. A threshold shift is the vacuum step of a blank, which is the same stack with a layer of HfO₂, less this stack's. The learned potential is poor for open 4f shells, so it melted Y in place of Gd, and only the DFT relaxation tells the two apart. There Gd is trivalent, with its 4f electrons held in the core, so their levels are left out of the gap. Our DFT code has no PAW file of Eu, Gd or Yb with 4f in the core, so VASP calculated these cells. The undoped ones are our DFT code's.", "check_against_measurements": "This method missed its check: for six elements, differences between mean shifts were 0.32 V off, where 0.25 was allowed and predicting no change gives 0.44. That supports a large change's direction, and not its size. The other quantities are unchecked. No measured shift was compared for Ce. Measured with Gd alone, in other stacks: about −0.35 V from a cap of unknown dose, though +0.11 V without the gate's silicon overlayer (Caraveo-Frescas et al., Applied Physics Letters, 2012).", "limits": "There is no silicon channel, gate metal or fixed charge, and the layer was put at the interface by hand. The potentials have no explicit long-range electrostatics. PET-MAD's energies favour large dipoles more than r²SCAN's do, so it probably exaggerates differences between layers. The slab's free faces can set its gap. The melt's height is fixed by an assumed volume for each oxide, which the added thickness mostly repeats.", "note": "This is one small glass. Its step scatters from glass to glass by 0.6 to 1.2 V, depending on the layer, so only the mean of many is a prediction. A state's shares are of its weight inside VASP's PAW spheres, and another division would give other shares.", "zero_of_the_shifts": "The blank only adds HfO₂ to HfO₂, which should shift nothing, yet its vacuum step lies 0.26 ± 0.05 V from that of the stack with no layer, for an unknown cause. So the zero of these shifts is unsure by about that much, and those from the blank were mostly more negative than the measured ones.", "threshold_shift_of_all_cells_V": {"mean": -0.508, "standard_error": 0.065, "cells": 121, "mean_from_the_stack_with_no_layer": -0.233}, "left_out_of_the_mean_because": "the gap was under 0.2 eV", "r2SCAN": {"vacuum_step_hafnia_less_silica_eV": -2.594, "slab_gap_eV": 0.031, "highest_filled_state_shares": {"O": 0.98, "Si": 0.01, "Hf": 0.0, "Ce": 0.0, "Gd": 0.0}, "lowest_empty_state_shares": {"O": 0.01, "Si": 0.0, "Hf": 0.0, "Ce": 0.99, "Gd": 0.0}, "threshold_shift_V": 0.688, "largest_force_left_eV_per_angstrom": 1.068, "dopants": {"Ce": {"effective_coordination_number": 4.41, "oxygen_bond_angstrom": 2.212, "share_of_its_oxygens_on_Si": 0.41, "share_of_its_oxygens_on_Hf": 0.59}, "Gd": {"effective_coordination_number": 5.39, "oxygen_bond_angstrom": 2.327, "share_of_its_oxygens_on_Si": 0.33, "share_of_its_oxygens_on_Hf": 0.67}}, "Si_O_Si_bridges": 41, "oxygens_on_one_Si": 15, "O_O_bonds": 0}, "structure_from_the_learned_potentials": {"cell_angstrom": [10.5, 10.5, 30.0], "elements": "O O O O O Si O Si O O O O Si O Si O Si O Si O O O O Si O Si Si Si O Si O O O Si O Si Si O Si Si O O Si O O Si O Si O O O O O O O Si Si O O O O Si O O O O O O Si O O Si O Hf O O O O Hf Hf O O Hf O O Hf O O Hf O Hf O O O O O Hf O Hf O O O O O O O Hf O O O Hf Hf Hf O O Hf O Hf Hf O O O Hf Hf Hf O O O O O O Hf Hf Hf O O Hf O O O O O O Hf O O O O O Ce O Gd O O O Ce O Gd Ce Ce O O Ce Ce O O O", "tags": "00010111010101100110000000010110111000000010110111001100010111111011110112222121121122112121222212112222122121122112121222111122211211121111121211111111111111111111111", "positions_angstrom": [[1.98, 3.914, 8.169], [7.871, 2.614, 8.286], [5.545, 5.747, 6.791], [5.477, 8.258, 10.694], [4.013, 0.08, 6.21], [4.13, 9.648, 16.037], [5.486, 5.624, 10.728], [0.03, 4.392, 11.562], [9.98, 6.447, 5.409], [9.426, 10.205, 15.157], [4.756, 4.007, 8.558], [3.052, 1.707, 12.562], [0.583, 4.335, 8.898], [7.31, 9.827, 9.614], [1.41, 1.648, 12.239], [0.914, 9.46, 9.148], [7.845, 2.907, 6.671], [10.389, 5.38, 12.837], [2.032, 10.491, 9.756], [8.814, 4.104, 6.15], [8.344, 1.584, 5.836], [6.611, 7.559, 8.468], [1.002, 4.284, 5.755], [5.262, 9.753, 6.826], [1.362, 9.98, 6.634], [8.335, 0.04, 6.358], [10.143, 5.045, 6.249], [7.823, 10.153, 15.079], [5.351, 8.254, 6.203], [6.68, 2.524, 14.127], [2.491, 9.631, 16.33], [2.798, 0.661, 8.462], [8.367, 9.7, 11.954], [7.498, 0.198, 10.977], [5.992, 2.803, 15.594], [9.176, 7.733, 6.047], [5.084, 4.227, 6.989], [10.095, 8.07, 7.344], [2.203, 3.553, 6.58], [0.196, 9.522, 7.699], [6.27, 3.27, 6.421], [4.989, 9.603, 8.414], [4.034, 3.059, 12.493], [9.394, 0.018, 7.613], [8.397, 1.48, 10.659], [5.428, 4.091, 10.058], [2.123, 1.965, 6.276], [5.703, 6.921, 11.626], [6.02, 0.283, 11.685], [7.416, 1.071, 14.38], [6.756, 10.362, 6.698], [8.835, 9.25, 5.429], [4.65, 7.229, 12.81], [4.685, 0.296, 17.061], [10.26, 2.956, 9.071], [2.582, 0.539, 6.863], [6.294, 7.138, 6.92], [3.076, 9.727, 10.738], [7.734, 7.048, 6.239], [9.395, 6.997, 15.837], [6.885, 3.509, 10.223], [8.115, 8.411, 12.852], [0.658, 0.951, 13.484], [9.496, 7.798, 13.359], [1.267, 1.016, 10.76], [10.331, 5.324, 7.851], [4.296, 3.322, 10.932], [0.89, 5.043, 10.339], [8.496, 2.92, 9.812], [5.468, 2.576, 13.11], [3.7, 4.014, 6.172], [6.098, 8.834, 9.302], [0.275, 9.134, 18.031], [1.838, 7.464, 23.064], [5.336, 0.782, 24.591], [0.088, 1.095, 22.765], [5.335, 3.589, 24.529], [4.856, 8.217, 16.215], [8.839, 2.214, 23.058], [8.552, 2.79, 19.112], [1.569, 6.624, 15.891], [1.836, 0.782, 24.586], [5.105, 4.26, 19.768], [0.782, 6.53, 18.531], [5.339, 8.842, 24.537], [5.339, 7.466, 23.068], [0.749, 1.466, 16.391], [2.761, 1.745, 18.554], [3.589, 10.13, 24.163], [1.789, 7.567, 20.897], [0.09, 10.132, 24.161], [6.857, 5.828, 15.53], [3.587, 1.096, 22.771], [8.838, 6.029, 24.588], [5.333, 6.028, 24.591], [7.092, 8.874, 22.586], [5.646, 4.638, 16.539], [0.088, 6.348, 22.769], [1.47, 0.159, 17.742], [5.75, 5.788, 18.17], [1.836, 6.028, 24.584], [3.587, 6.349, 22.768], [1.834, 3.589, 24.524], [7.087, 6.35, 22.776], [9.07, 4.005, 11.007], [3.581, 3.618, 22.574], [0.085, 4.878, 24.153], [2.082, 8.224, 13.706], [0.087, 8.869, 22.583], [5.399, 6.216, 20.7], [1.457, 3.339, 18.937], [3.584, 4.878, 24.155], [5.336, 2.214, 23.062], [0.097, 1.613, 18.914], [7.947, 3.465, 13.847], [7.089, 10.132, 24.167], [4.928, 2.46, 20.754], [1.836, 2.214, 23.055], [6.306, 1.449, 17.227], [1.841, 8.84, 24.532], [8.836, 3.59, 24.528], [0.083, 3.62, 22.57], [7.394, 6.344, 19.826], [10.088, 5.576, 17.175], [0.132, 0.678, 20.668], [3.265, 7.688, 18.392], [7.086, 3.623, 22.576], [7.088, 1.099, 22.777], [8.839, 8.841, 24.54], [1.452, 4.32, 17.253], [8.211, 2.372, 17.174], [7.086, 4.879, 24.16], [2.632, 6.004, 17.494], [3.5, 1.092, 20.308], [8.412, 6.334, 18.124], [8.842, 0.783, 24.588], [0.17, 7.994, 19.765], [1.786, 2.132, 20.948], [7.256, 4.249, 19.8], [8.925, 1.831, 20.926], [7.018, 1.16, 19.101], [3.596, 8.872, 22.581], [4.818, 10.068, 20.368], [8.839, 7.468, 23.069], [7.266, 8.882, 14.214], [9.394, 9.692, 20.225], [5.405, 3.168, 18.043], [10.017, 4.135, 18.899], [6.712, 8.25, 19.228], [8.72, 5.605, 14.116], [0.82, 3.141, 12.238], [3.123, 6.24, 14.098], [3.124, 4.638, 19.241], [1.853, 10.155, 19.937], [9.807, 4.321, 15.575], [0.562, 8.489, 14.971], [3.438, 4.32, 13.263], [6.865, 7.693, 16.872], [9.942, 2.07, 15.006], [7.177, 10.028, 20.412], [7.188, 10.043, 16.556], [7.246, 7.12, 12.256], [4.261, 9.758, 12.451], [3.874, 7.987, 20.222], [8.969, 7.171, 20.785], [3.904, 5.336, 16.035], [4.383, 10.159, 14.496]]}, "structure_after_r2SCAN": {"cell_angstrom": [10.5, 10.5, 30.0], "elements": "O O O O O Si O Si O O O O Si O Si O Si O Si O O O O Si O Si Si Si O Si O O O Si O Si Si O Si Si O O Si O O Si O Si O O O O O O O Si Si O O O O Si O O O O O O Si O O Si O Hf O O O O Hf Hf O O Hf O O Hf O O Hf O Hf O O O O O Hf O Hf O O O O O O O Hf O O O Hf Hf Hf O O Hf O Hf Hf O O O Hf Hf Hf O O O O O O Hf Hf Hf O O Hf O O O O O O Hf O O O O O Ce O Gd O O O Ce O Gd Ce Ce O O Ce Ce O O O", "tags": "00010111010101100110000000010110111000000010110111001100010111111011110112222121121122112121222212112222122121122112121222111122211211121111121211111111111111111111111", "positions_angstrom": [[1.98, 3.914, 8.169], [7.871, 2.614, 8.286], [5.545, 5.747, 6.791], [5.573, 8.283, 10.708], [4.013, 0.08, 6.21], [4.32, 9.658, 16.028], [5.492, 5.637, 10.745], [0.154, 4.362, 11.576], [9.98, 6.447, 5.409], [9.635, 10.184, 15.162], [4.756, 4.007, 8.558], [3.23, 1.67, 12.553], [0.583, 4.335, 8.898], [7.359, 9.832, 9.551], [1.583, 1.654, 12.251], [0.914, 9.46, 9.148], [7.845, 2.907, 6.671], [10.566, 5.325, 12.888], [2.074, 10.443, 9.753], [8.814, 4.104, 6.15], [8.344, 1.584, 5.836], [6.611, 7.559, 8.468], [1.002, 4.284, 5.755], [5.262, 9.753, 6.826], [1.362, 9.98, 6.634], [8.335, 0.04, 6.358], [10.143, 5.045, 6.249], [8.031, 10.116, 15.05], [5.351, 8.254, 6.203], [6.881, 2.471, 14.128], [2.683, 9.637, 16.316], [2.798, 0.661, 8.462], [8.483, 9.657, 11.86], [7.59, 0.177, 10.914], [6.223, 2.758, 15.612], [9.176, 7.733, 6.047], [5.084, 4.227, 6.989], [10.095, 8.07, 7.344], [2.203, 3.553, 6.58], [0.196, 9.522, 7.699], [6.27, 3.27, 6.421], [4.989, 9.603, 8.414], [4.23, 3.001, 12.476], [9.394, 0.018, 7.613], [8.413, 1.508, 10.632], [5.504, 4.123, 10.017], [2.123, 1.965, 6.276], [5.831, 6.933, 11.609], [6.141, 0.275, 11.671], [7.608, 1.013, 14.335], [6.756, 10.362, 6.698], [8.835, 9.25, 5.429], [4.848, 7.251, 12.856], [4.912, 0.24, 17.12], [10.26, 2.956, 9.071], [2.582, 0.539, 6.863], [6.294, 7.138, 6.92], [3.137, 9.685, 10.73], [7.734, 7.048, 6.239], [9.568, 6.985, 15.817], [7.032, 3.708, 10.145], [8.299, 8.375, 12.783], [0.865, 1.042, 13.574], [9.684, 7.787, 13.323], [1.343, 0.936, 10.828], [10.331, 5.324, 7.851], [4.492, 3.221, 10.912], [0.902, 5.065, 10.319], [8.562, 2.949, 9.796], [5.678, 2.582, 13.11], [3.7, 4.014, 6.172], [6.125, 8.853, 9.276], [0.548, 9.124, 18.069], [2.093, 7.544, 23.049], [5.59, 0.861, 24.577], [0.342, 1.175, 22.75], [5.589, 3.668, 24.515], [5.013, 8.204, 16.194], [9.093, 2.294, 23.044], [8.788, 2.755, 19.098], [1.712, 6.638, 15.939], [2.09, 0.862, 24.572], [5.333, 4.235, 19.745], [0.98, 6.517, 18.576], [5.594, 8.921, 24.523], [5.594, 7.545, 23.053], [0.979, 1.416, 16.449], [3.002, 1.716, 18.568], [3.843, 10.21, 24.148], [2.061, 7.599, 20.899], [0.344, 10.212, 24.146], [7.035, 5.775, 15.535], [3.842, 1.176, 22.757], [9.093, 6.109, 24.574], [5.588, 6.108, 24.576], [7.346, 8.953, 22.572], [5.819, 4.598, 16.544], [0.342, 6.428, 22.755], [1.723, 0.158, 17.769], [5.981, 5.748, 18.163], [2.091, 6.108, 24.57], [3.842, 6.428, 22.754], [2.089, 3.668, 24.509], [7.342, 6.429, 22.761], [9.185, 3.922, 11.108], [3.836, 3.698, 22.559], [0.34, 4.957, 24.139], [2.247, 8.222, 13.735], [0.342, 8.948, 22.568], [5.63, 6.194, 20.694], [1.682, 3.31, 18.884], [3.838, 4.958, 24.141], [5.591, 2.294, 23.048], [0.335, 1.599, 18.921], [8.172, 3.408, 13.9], [7.344, 10.211, 24.153], [5.158, 2.451, 20.748], [2.091, 2.293, 23.041], [6.513, 1.409, 17.234], [2.096, 8.919, 24.518], [9.091, 3.67, 24.513], [0.337, 3.699, 22.556], [7.646, 6.315, 19.846], [10.29, 5.599, 17.18], [0.37, 0.711, 20.686], [3.47, 7.662, 18.422], [7.34, 3.702, 22.562], [7.342, 1.179, 22.763], [9.094, 8.92, 24.526], [1.646, 4.333, 17.239], [8.458, 2.284, 17.157], [7.34, 4.959, 24.146], [2.811, 6.004, 17.524], [3.744, 1.058, 20.344], [8.635, 6.314, 18.14], [9.097, 0.862, 24.574], [0.414, 8.011, 19.793], [2.034, 2.15, 20.943], [7.496, 4.227, 19.768], [9.174, 1.856, 20.921], [7.243, 1.141, 19.093], [3.851, 8.952, 22.567], [5.036, 10.036, 20.363], [9.094, 7.548, 23.054], [7.497, 8.831, 14.19], [9.637, 9.723, 20.225], [5.632, 3.134, 18.044], [10.236, 4.099, 18.863], [6.883, 8.188, 19.283], [8.894, 5.576, 14.095], [1.057, 3.162, 12.173], [3.31, 6.196, 14.113], [3.349, 4.617, 19.214], [2.09, 10.171, 19.993], [9.973, 4.308, 15.632], [0.723, 8.482, 14.967], [3.627, 4.268, 13.234], [7.039, 7.693, 16.894], [10.135, 2.093, 15.099], [7.413, 9.988, 20.377], [7.389, 10.029, 16.53], [7.404, 7.097, 12.198], [4.403, 9.752, 12.424], [4.136, 7.964, 20.225], [9.193, 7.205, 20.78], [4.082, 5.316, 16.093], [4.576, 10.206, 14.511]]}, "run_times": ["melt and quench of 2 cells with the learned potential PET-MAD, 64 runs (167 atoms): 2,707 to 6,148 s each on 4 vCPUs (AMD EPYC, Intel Xeon).", "r²SCAN relaxation in VASP, 127 runs (167 atoms): 1,610 to 22,745 s each on 16 vCPUs (AMD EPYC, Intel Xeon).", "HSE06 single point in VASP, 4 runs (167 atoms): 1,684 to 2,945 s each on 16 vCPUs (AMD EPYC, Intel Xeon).", "r²SCAN relaxation in VASP, with no result as it passed its time limit: 24,004 s on 16 vCPUs (Intel Xeon)."]}